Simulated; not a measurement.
{"formula": "Ca2CrVO7", "space_group": "Cm", "property": "band gap and magnetic moments under pressure", "method": {"name": "r²SCAN+U (U = 1 eV on Cr and 1 eV on V), from cells of slightly less and more volume with the shape and atoms relaxed, at 0 K", "program": "dft", "known_error": "In our tests of r²SCAN on nine mostly stiff crystals without moments, the gap's dE/d ln V was on average 1.0 eV from the measured one and its dE/dP 7 meV per GPa, though a soft crystal's error per GPa can be many times that, and those tests say nothing of a magnet's slopes."}, "notes": ["The remaining notes are on the crystal's structure and ground state.", "r²SCAN+U can choose the wrong magnetic order, or give one to a crystal that really has none."], "caution": "Some of these results are doubtful; see the notes after them.", "values": {"gap_slope_with_pressure_meV_per_GPa": -5.0, "gap_slope_with_log_volume_eV": 0.38, "least_direct_gap_slope_with_log_volume_eV": 0.17, "log_moment_slope_with_log_volume": 0.18, "hydrostatic_bulk_modulus_GPa": 77.1}, "structure": {"cell": {"a": 7.193, "b": 9.232, "c": 4.946, "beta": 101.7}, "sites": [["Ca", "4b", 0, 0.1969, 0], ["Cr", "2a", 0.2704, 0, 0.5884], ["V", "2a", 0.7221, 0, 0.4153], ["O", "2a", 0.1197, 0, 0.2867], ["O", "2a", 0.4969, 0, 0.5042], ["O", "2a", 0.8853, 0, 0.7145], ["O", "4b", 0.2418, 0.3495, 0.226], ["O", "4b", 0.2611, 0.1479, 0.7846]], "relaxed_in": "r²SCAN+U (U = 1 eV on Cr and 1 eV on V)", "starting_structure": "a calculated one from the Open Quantum Materials Database"}, "ground_state": {"method": "r²SCAN+U", "program": "dft", "energy_above_hull_meV_per_atom": 53, "band_gap_eV": 0.59, "magnetic_order": "ferromagnetic", "kind_of_order_is_decided_in_this_method": false}, "notes_on_the_results": {"notes": ["With 2% less and more volume (steps of 0.02 in ln V), and the shape and atoms relaxed, in the same magnetic order, the pressure changes by +1.57 and −1.51 GPa, which is a bulk modulus of 77.1 GPa. Each 1% of volume changes a by 0.18%, b by 0.58% and c by 0.29%, and the angles too.", "The r²SCAN+U gap changes by −8 meV when squeezed and by +7 meV when stretched, so dE/d ln V is 0.38 eV and dE/dP is −5.0 meV per GPa.", "The least direct gap changes by −3 meV when squeezed and by +3 meV when stretched, so its dE/d ln V is 0.17 eV and its dE/dP is −2.2 meV per GPa.", "The integral of the spin density's size, which is 0.12 μB per atom, changes by −0.35% when squeezed and by +0.38% when stretched, so d ln m/d ln V is 0.18. The net moment doesn't change.", "A slope of under 1 eV in the volume is within the method's error, so even its sign is unsure.", "The remaining notes are on the crystal's structure and ground state.", "The magnetic order is undecided, since the lowest states are too close to rank with confidence.", "The gap depends on the order: in r²SCAN+U and on the same k-points, another state, with opposed spins and no net moment, has a gap that is 0.23 eV wider.", "In our tests on oxides of tetravalent or pentavalent Cr, so narrow a gap in r²SCAN with a U was typically a quarter of HSE06's. So it may be several times too narrow, though the only one that we could set against measurement was too wide."]}, "run_times": {"this_property": ["r²SCAN+U relaxation in a fixed cell, 9 runs (11 atoms, 256 k-points, spin-polarised): from 16 s (2 steps) to 90 s (3 steps) on 16 vCPUs, summing to 6.9 min.", "r²SCAN+U single point with band energies, 3 runs (11 atoms, 256 k-points, bands at 67 k-points, spin-polarised): 13 to 16 s each on 16 vCPUs (AMD EPYC), summing to 43 s.", "Together these used 2.0 vCPU-hours."]}}